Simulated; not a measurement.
{"formula": "SrCa2BiN", "space_group": "P4/mmm", "property": "electronic permittivity and Born charges", "method": {"name": "HSE06 perturbation theory, with the ions held, on the structure from r²SCAN+rVV10", "program": "dft", "known_error": "In our tests of HSE06 on 19 crystals without moments, the electronic permittivity was typically 2% from the measured one, and at worst 35% too low."}, "notes": ["The indices and the reflectance, at normal incidence, hold well below the gap and above the vibrations, and the polarisability is by Clausius and Mossotti's relation. A single permittivity is a mean over directions, and the single index and the reflectance follow from the mean electronic permittivity. The principal indices are listed lowest first, and the birefringence is their spread.", "Tensors have x along a and y in the plane of a and b, and a Born tensor is that of the atom at its site's listed position, with a row for each direction of the field.", "The structure's stability wasn't tested in HSE06.", "The remaining notes are on the crystal's structure and ground state.", "The ground state's two gaps alone don't show whether spin–orbit coupling has inverted the bands.", "Without spin–orbit coupling, the gap in r²SCAN+rVV10 of a compound of Pb, Bi or Po can be far wider than the real one, as it is in PbTe and Bi₂Te₃.", "With spin–orbit coupling a gap in r²SCAN+rVV10 is usually too narrow, unless the bands are inverted, so it needn't be nearer the real one than the gap without."], "caution": "Some of these results are doubtful; see the notes after them.", "structure": {"cell": {"a": 4.905, "c": 5.155}, "sites": [["Sr", "1a", 0, 0, 0], ["Ca", "2e", 0, 0.5, 0.5], ["Bi", "1c", 0.5, 0.5, 0], ["N", "1b", 0, 0, 0.5]], "relaxed_in": "r²SCAN+rVV10", "starting_structure": "a calculated one from the Alexandria database"}, "values": {"electronic_permittivity": 9.28, "refractive_index": 3.05, "principal_refractive_indices": [3.0, 3.0, 3.14], "birefringence": 0.14, "reflectance_below_the_gap": 0.256, "electronic_polarisability_Å3_per_formula_unit": 21.7, "electronic_permittivity_tensor": [[9.0, 0, 0], [0, 9.0, 0], [0, 0, 9.86]], "born_charges_e": [{"site": "Sr", "mean": 2.3, "tensor": [[2.36, 0, 0], [0, 2.36, 0], [0, 0, 2.16]]}, {"site": "Ca", "mean": 2.5, "tensor": [[2.41, 0, 0], [0, 2.34, 0], [0, 0, 2.74]]}, {"site": "Bi", "mean": -3.04, "tensor": [[-2.93, 0, 0], [0, -2.93, 0], [0, 0, -3.26]]}, {"site": "N", "mean": -4.25, "tensor": [[-4.18, 0, 0], [0, -4.18, 0], [0, 0, -4.38]]}]}, "ground_state": {"method": "r²SCAN+rVV10", "program": "dft", "energy_above_hull_meV_per_atom": 20, "magnetic_order": "none"}, "notes_on_the_results": {"notes": ["Where the gap without exact exchange is narrow or closed, as it is here, HSE06's electronic permittivity can be far off.", "Spin–orbit coupling more than halves the gap in r²SCAN+rVV10, so these values, which leave it out, may be far off."]}, "run_times": {"this_property": ["HSE06 single point (5 atoms, 5×5×5 k-mesh): 10 s on 16 vCPUs (AMD EPYC).", "HSE06 DFPT permittivity and Born charges with their ground state (5 atoms, 5×5×5 k-mesh, 8×8×8 non-uniform k-mesh for the field's response in a reduced basis, 3×3×3 k-mesh for the exact exchange in that response): 7.0 min on 16 vCPUs (AMD EPYC).", "Together these used 1.9 vCPU-hours."]}}